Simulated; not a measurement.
{"material": "ZnO with Mg on 16.7% of the cation sites, as a (0001) film at 0% biaxial strain", "series": ["ZnO with n Mg on cation sites, in a cell of 48 formula units, as a film at 0% strain: the number n changes", "ZnO with 8 Mg on cation sites, in a cell of 48 formula units, as a film: the strain changes"], "method": "Plane-wave PAW DFT in our DFT code, with static nuclei, in a neutral periodic cell of 48 formula units, Zn40Mg8O48. Structures were searched with the learned potential PET-MAD, which also proposed the steps, and relaxed on r²SCAN+rVV10's forces at the k-point (¼, ¼, ¼). Values in r²SCAN, PBEsol and LDA are each relaxed again in that functional, on its own lattice, and HSE06's are single points on the r²SCAN+rVV10 structures. Energies, gaps and charges are taken on four k-points that include Γ, after a search for lower electronic states, which also tries spin in the main method, and in the others if the gap is narrow. A gap is between the last filled and the first empty level there, a defect's included. The smooth cutoff is centred at 570 eV, or 510 eV in HSE06. The film is a bulk cell with no surfaces, whose plane is held at this strain from the same composition's stress-free wurtzite phase (positive is tensile). Its height is free. The cations are in one fixed quasi-random arrangement. Coordinations are Hoppe's effective ones, with their weighted bond lengths. The layered structure is the wurtzite's own cell, relaxed with each column's mean buckling held at zero, so it needn't be a minimum. Two cells' levels are lined up by the mean electrostatic potential at their O atoms. There is no vibrational, surface or interface energy.", "known_errors": ["The checks against measurements give mean differences, for r²SCAN+rVV10 unless another method is named. Our marks were set beforehand. A value's is in brackets, and changes between compositions or stresses have to be within 50% of their size, with 80% going the right way.", "The lattice constant a, against AlScN and GaScN films: 0.8% off on 13 values (mark 1%); the changes are 31% off; 9 of 9 go the right way. This met our marks.", "The ratio c/a, against AlScN, AlBN, GaScN and ZnMgO films: 0.9% off on 20 values (mark 1.5%); the changes are 33% off; 12 of 12 go the right way. This met our marks.", "The HSE06 gap, against AlScN, AlBN, AlYN and ZnMgO films: 12% off on 13 values (mark 10%); the changes are 39% off; 7 of 8 go the right way. This missed our marks.", "The dopant's share past which rock salt is lower than wurtzite, against where it first appears in films: 33% off on 4 values (mark 25%). This missed our marks. It's 49% against 35 to 40% in AlScN, 37% against 58% in ZnMgO, and 19% against 30% in AlCrN.", "Other dopants weren't checked, nor the effects of vacancies or strain.", "VASP's r²SCAN+rVV10 differs by 1% on 7 energies (of 339 meV per formula unit on average).", "In undoped crystals, on 33 energies (of 350 meV per formula unit on average), the differences from the RPA are 3% for r²SCAN+rVV10, 5% for r²SCAN, 9% for PBEsol, 6% for LDA and 4% for HSE06.", "A doped cell's stress-free phases are searched twice, the second time harder. So a lower form may remain.", "Another quasi-random arrangement of the dopants changed 36 energies between phases by 5% on average, and 27 meV per formula unit at most."], "energy_over_the_wurtzite_phase_meV_per_formula_unit": {"layered hexagonal (held flat)": {"r²SCAN+rVV10": 225.6, "r²SCAN": 225.6, "PBEsol": 221.4, "LDA": 239.2, "HSE06": 260.6, "methods_agree_on_the_sign": "yes"}}, "lowest_of_these": {"r²SCAN+rVV10": "wurtzite", "r²SCAN": "wurtzite", "PBEsol": "wurtzite", "LDA": "wurtzite", "HSE06": "wurtzite"}, "changes": {"from": "ZnO with Mg on 16.7% of the cation sites, stress-free", "the layered hexagonal (held flat) phase's energy over the wurtzite phase's, in meV per formula unit": {"r²SCAN+rVV10": 149.5, "r²SCAN": 138.1, "PBEsol": 131.8, "LDA": 150.8, "HSE06": 159.9, "methods_agree_on_the_sign": "yes"}, "the wurtzite phase's gap, in eV": {"r²SCAN+rVV10": 0.0, "r²SCAN": 0.0, "PBEsol": 0.0, "LDA": 0.01, "HSE06": 0.0, "methods_agree_on_the_sign": "too close to tell"}, "the wurtzite phase's last filled and first empty levels, in eV": {"HSE06": [0.0, 0.0]}}, "phases": {"wurtzite": {"search": "PET-MAD relaxed 17 starts, of which 17 kept this phase, and r²SCAN+rVV10 refined 1.", "r²SCAN+rVV10": {"a_A": 3.232, "c_A": 5.18, "c_over_a": 1.603, "mean_u": 0.3812, "least_and_most_buckling_of_a_column_A": [0.61, 0.62], "volume_per_cation_site_A3": 23.42, "by_element": {"Zn": {"coordination": 4.0, "bond_A": 1.969, "bader_charge_e": 1.28}, "Mg": {"coordination": 4.0, "bond_A": 1.959, "bader_charge_e": 1.74}, "O": {"coordination": 4.0, "bond_A": 1.967, "bader_charge_e": -1.36}}, "mean_stress_in_the_plane_GPa": 0.0}, "r²SCAN": {"a_A": 3.241, "c_A": 5.195}, "PBEsol": {"a_A": 3.236, "c_A": 5.198}, "LDA": {"a_A": 3.195, "c_A": 5.138}, "gap_eV": {"r²SCAN+rVV10": 1.62, "r²SCAN": 1.67, "PBEsol": 1.11, "LDA": 1.21, "HSE06": 2.96}}, "layered hexagonal (held flat)": {"r²SCAN+rVV10": {"a_A": 3.232, "c_A": 4.77, "c_over_a": 1.476, "mean_u": 0.5, "least_and_most_buckling_of_a_column_A": [0.0, 0.0], "volume_per_cation_site_A3": 21.57, "by_element": {"Zn": {"coordination": 3.2, "bond_A": 1.879, "bader_charge_e": 1.3}, "Mg": {"coordination": 4.0, "bond_A": 1.922, "bader_charge_e": 1.74}, "O": {"coordination": 3.3, "bond_A": 1.886, "bader_charge_e": -1.37}}, "mean_stress_in_the_plane_GPa": -20.8}, "r²SCAN": {"a_A": 3.241, "c_A": 4.814}, "PBEsol": {"a_A": 3.236, "c_A": 4.836}, "LDA": {"a_A": 3.195, "c_A": 4.751}, "gap_eV": {"r²SCAN+rVV10": 1.89, "r²SCAN": 1.92, "PBEsol": 1.37, "LDA": 1.51, "HSE06": 3.3}, "last_filled_and_first_empty_levels'_shifts_from_the_wurtzite_phase_eV": {"HSE06": [0.14, 0.48]}}}, "r²SCAN+rVV10_structure_of_the_wurtzite_phase": {"cell_A": [[9.695, 0.0, 0.0], [0.0, 11.195, 0.0], [0.0, 0.0, 10.359]], "fractional_positions": {"Zn": "0.0001 0.9997 0.9990; 0.1667 0.2499 0.9995; 0.9996 0.1665 0.2495; 0.1665 0.4168 0.2498; 0.9996 0.9995 0.4995; 0.1665 0.2503 0.4993; 0.0003 0.1674 0.7495; 0.1688 0.4172 0.7495; 0.0011 0.5003 0.0002; 0.1663 0.7502 0.0003; 0.0001 0.6673 0.2493; 0.1651 0.9167 0.2500; 0.9991 0.4989 0.4998; 0.1660 0.7504 0.5000; 0.0000 0.6671 0.7490; 0.1666 0.9170 0.7496; 0.3331 0.9998 0.0011; 0.5005 0.2508 0.0002; 0.3333 0.1677 0.2502; 0.5013 0.4164 0.2513; 0.5001 0.2497 0.4997; 0.3339 0.1652 0.7500; 0.3341 0.4995 0.0028; 0.4984 0.7508 0.0010; 0.5013 0.9164 0.2504; 0.5005 0.7497 0.5007; 0.4990 0.9160 0.7503; 0.8328 0.2494 0.9996; 0.6674 0.1651 0.2502; 0.6667 0.9991 0.5009; 0.8332 0.2504 0.5004; 0.6663 0.1671 0.7498; 0.8338 0.4177 0.7511; 0.6653 0.4997 0.0014; 0.8346 0.7505 0.9998; 0.8333 0.9167 0.2497; 0.6683 0.5002 0.5011; 0.8325 0.7493 0.4998; 0.6670 0.6670 0.7509; 0.8343 0.9164 0.7501", "Mg": "0.3333 0.0000 0.4986; 0.4995 0.4162 0.7493; 0.3326 0.6686 0.2502; 0.3325 0.5002 0.4997; 0.3324 0.6662 0.7505; 0.6665 0.0000 0.9986; 0.8332 0.4158 0.2485; 0.6664 0.6673 0.2484", "O": "0.9996 0.0002 0.1897; 0.1665 0.2501 0.1901; 0.9997 0.1665 0.4403; 0.1668 0.4169 0.4406; 0.0000 0.0005 0.6902; 0.1674 0.2500 0.6904; 0.0000 0.1667 0.9401; 0.1676 0.4168 0.9405; 0.9994 0.4999 0.1908; 0.1667 0.7503 0.1906; 0.9997 0.6662 0.4405; 0.1669 0.9171 0.4406; 0.0007 0.4998 0.6906; 0.1672 0.7500 0.6908; 0.0002 0.6666 0.9398; 0.1670 0.9168 0.9402; 0.3333 0.0001 0.1921; 0.5007 0.2500 0.1909; 0.3332 0.1663 0.4407; 0.4998 0.4172 0.4426; 0.3333 0.9995 0.6883; 0.4998 0.2502 0.6907; 0.3337 0.1665 0.9407; 0.4996 0.4168 0.9391; 0.3340 0.5012 0.1934; 0.4995 0.7496 0.1915; 0.3330 0.6663 0.4402; 0.4997 0.9167 0.4411; 0.3349 0.5009 0.6893; 0.4991 0.7490 0.6916; 0.3328 0.6661 0.9405; 0.4999 0.9171 0.9409; 0.6668 0.9995 0.1883; 0.8331 0.2499 0.1904; 0.6669 0.1659 0.4408; 0.8331 0.4163 0.4383; 0.6666 0.9997 0.6918; 0.8333 0.2508 0.6908; 0.6663 0.1661 0.9405; 0.8333 0.4170 0.9421; 0.6675 0.5005 0.1918; 0.8329 0.7499 0.1905; 0.6664 0.6664 0.4385; 0.8330 0.9162 0.4403; 0.6664 0.4999 0.6918; 0.8331 0.7500 0.6903; 0.6663 0.6671 0.9421; 0.8328 0.9170 0.9405"}}, "run_times": ["one phase's search with PET-MAD, and its r²SCAN+rVV10 relaxations in our DFT code (96 atoms): 92 s on 4 vCPUs (AMD EPYC).", "one phase's search with PET-MAD, and its r²SCAN+rVV10 relaxations in our DFT code (96 atoms): 80 s on 8 vCPUs (AMD EPYC).", "one phase's r²SCAN+rVV10 relaxations in our DFT code as a clamped film, with starts and steps from PET-MAD (96 atoms): 119 s on 8 vCPUs (AMD EPYC).", "one route's r²SCAN+rVV10 relaxations and elastic bands in our DFT code, with starts and steps from PET-MAD (96 atoms): 390 s on 8 vCPUs (AMD EPYC).", "r²SCAN+rVV10 single points in our DFT code, with a search for lower electronic states and Bader charges (96 atoms): 580 s on 8 vCPUs (Intel Xeon).", "the phases, bands and saddle relaxed again in r²SCAN, in our DFT code, with steps from PET-MAD (96 atoms): 819 s on 8 vCPUs (Intel Xeon).", "r²SCAN single points in our DFT code, with a search for lower electronic states (96 atoms): 200 s on 8 vCPUs (Intel Xeon).", "the phases, bands and saddle relaxed again in PBEsol, in our DFT code, with steps from PET-MAD (96 atoms): 922 s on 8 vCPUs (Intel Xeon).", "PBEsol single points in our DFT code, with a search for lower electronic states (96 atoms): 68 s on 8 vCPUs (AMD EPYC).", "the phases, bands and saddle relaxed again in LDA, in our DFT code, with steps from PET-MAD (96 atoms): 499 s on 8 vCPUs (Intel Xeon).", "LDA single points in our DFT code, with a search for lower electronic states (96 atoms): 64 s on 8 vCPUs (AMD EPYC).", "HSE06 single points in our DFT code, with a search for lower electronic states (96 atoms): 1,512 s on 16 vCPUs (Intel Xeon)."]}